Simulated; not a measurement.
{"formula": "KCr5S8", "space_group": "C2/m", "property": "refractive index and optical absorption", "method": {"name": "r²SCAN by independent particles, moved to HSE06's gap, without excitons, local fields, phonons or spin–orbit coupling", "program": "dft", "known_error": "We have no test on magnets, and in our tests on 54 other crystals with direct gaps over 1.2 eV, it missed the refractive index measured below the gap by 3% on average."}, "notes": ["In a magnet one shift for all transitions is crude, and those within an ion's own shell, which colour many such crystals, are missing.", "HSE06 can open a false gap in a magnetic chalcogenide, pnictide or intermetallic compound of V, Cr, Fe, Co or Ni that is really a metal, or make a real gap far too wide: in one of our tests three times the measured one.", "The onsets share the error of HSE06's gap. In our tests on 44 magnetic insulators of 3d metals, HSE06 missed the measured gap, mostly an edge of absorption, by 0.7 eV on average, and was usually too wide.", "The remaining notes are on the crystal's structure and ground state.", "r²SCAN can choose the wrong magnetic order, or give one to a crystal that really has none."], "caution": "The crystal's structure or ground state is in some doubt; see the notes after the results.", "structure": {"cell": {"a": 17.772, "b": 3.489, "c": 8.675, "beta": 105.01}, "sites": [["K", "2a", 0, 0, 0], ["Cr", "2d", 0, 0.5, 0.5], ["Cr", "4i", 0.1571, 0, 0.4785], ["Cr", "4i", 0.2051, 0, 0.8327], ["S", "4i", 0.0746, 0, 0.6541], ["S", "4i", 0.2616, 0, 0.345], ["S", "4i", 0.3293, 0, 0.0141], ["S", "4i", 0.4145, 0, 0.675]], "relaxed_in": "r²SCAN", "starting_structure": "a measured one from the Crystallography Open Database"}, "values": {"refractive_index_at_long_wavelengths": 2.86, "electronic_permittivity": 8.19, "refractive_index_at_589_nm": 3.36, "refractive_index_at_589_nm_by_polarisation": {"at 32° from a": 3.26, "at 47° from c": 3.31, "along b": 3.5}, "birefringence_at_long_wavelengths": 0.146, "birefringence_at_589_nm": 0.238, "abbe_number": null, "onset_of_direct_absorption_at_1_per_μm_eV": 2.24, "onset_above_band_gap_eV": 0.35, "onset_of_direct_absorption_at_10_per_μm_eV": 2.54, "direct_absorption_at_589_nm_per_μm": 0, "efficiency_of_an_ideal_solar_cell_0.5_μm_thick_by_direct_absorption_percent": 14.7}, "ground_state": {"method": "r²SCAN", "program": "dft", "energy_above_hull_meV_per_atom": 0, "magnetic_order": "antiferromagnetic"}, "notes_on_the_results": {"notes": ["Every transition is moved up by 0.81 eV, which makes the least direct gap 2.18 eV, as in HSE06. The band gap in HSE06 is 1.89 eV, and without phonons nothing is absorbed between the two.", "The transition across r²SCAN's least direct gap is forbidden or nearly so: its Kane energy 2|p|²/m is under 0.01 eV. The first transition at that point whose mean Kane energy is 1 eV or more lies 0.62 eV higher.", "Some polarisation reaches 1 per μm at 2.22 eV, and at 2.38 eV all of them do, a spread of 0.16 eV. The first polarisation lies at 33° from a and the last at 36° from a, 69° apart.", "Up to 9 eV, the mean ε₂, smoothed, has peaks of 8.2 at 2.9 eV and 9.7 at 4.9 eV.", "The mean index rises by 0.6640 from 656 to 486 nm, for an Abbe number of 3.6, which doesn't count, since the crystal absorbs at or near those wavelengths.", "Sunlight (AM1.5G) offers 17.3 mA/cm² above the band gap of 1.89 eV, of which a film 500 nm thick on a mirror, with no reflection at its front, absorbs 10.2 by direct transitions. With only the radiative loss of a perfect absorber with that gap, a film's efficiency would be 14.7%.", "The remaining notes are on the crystal's structure and ground state.", "Against the structure on which the magnetic orders were first compared, the lowest one's relaxation strains the crystal by up to 1.4% and shifts atoms by up to 0.09 Å.", "Without a U, the gap in r²SCAN of a compound with moments on an open d shell can be several times too narrow."]}, "run_times": {"this_property": ["HSE06 single point with band energies (28 atoms, 24 k-points, bands at 5 k-points, spin-polarised): 2.0 min on 32 vCPUs (Intel Xeon).", "r²SCAN single point with independent-particle optics, 2 runs (28 atoms, 96 k-points, spin-polarised): 49 s (1 k-point for the optics, 89 empty bands) and 60 min (152 empty bands) on 16 vCPUs (AMD EPYC).", "Together these used 17 vCPU-hours."]}}